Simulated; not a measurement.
{"formula": "InTiS2", "space_group": "R-3m", "property": "electric field gradients and quadrupole couplings", "method": {"name": "r²SCAN", "program": "dft", "known_error": "In our tests on 74 crystals, 83 quadrupole couplings of various elements lay typically 10% from the measured ones, and within 25% four times in five, though small ones can be far off."}, "notes": ["The gradients are for atoms at rest. Vzz is the tensor's principal value of largest size. A coupling is the size of eQVzz/h, for the isotope's tabulated quadrupole moment Q (Stone, IAEA, INDC(NDS)-0833, 2021).", "Spin–orbit coupling is left out, which can move the gradients at and beside In. In our tests it moved some heavy elements' by next to nothing, and Bi's in Bi₂Se₃ by over half."], "caution": "Some of these results are doubtful; see the notes after them.", "values": {"sites": {"In": {"Vzz_1e21_V_per_m2": 7.71, "asymmetry": 0.01, "Vzz_axis": "along c (towards a neighbouring S)", "isotope": "115In", "quadrupole_coupling_size_MHz": 144, "highest_NQR_line_MHz": 24.0}, "Ti": {"Vzz_1e21_V_per_m2": -2.15, "asymmetry": 0.0, "isotope": "49Ti", "quadrupole_coupling_size_MHz": 12.8, "highest_NQR_line_MHz": 2.75}, "S": {"Vzz_1e21_V_per_m2": 2.3, "asymmetry": 0.0, "isotope": "33S", "quadrupole_coupling_size_MHz": 3.86, "highest_NQR_line_MHz": 1.93}}}, "structure": {"cell": {"a": 3.386, "c": 25.791}, "sites": [["In", "3a", 0, 0, 0], ["Ti", "3b", 0, 0, 0.5], ["S", "6c", 0, 0, 0.1111]], "relaxed_in": "r²SCAN", "starting_structure": "a calculated one from the Alexandria database"}, "ground_state": {"method": "r²SCAN", "program": "dft", "energy_above_hull_meV_per_atom": 19, "magnetic_order": "none"}, "notes_on_the_results": {"notes": ["By Löwdin's projections, In's p orbital along the axis of Vzz holds 0.39 electrons, and the two across it 0.57 each on average. These counts move charge from anions to cations, so they compare only between sites with like neighbours, and to about 0.03 electron. In our tests an imbalance of under 0.2 electron followed the gradient poorly.", "At Ti and S, a coarser mesh of k-points may change the gradient by up to a quarter, or by 0.04 × 10²¹ V/m² where it is small.", "The remaining notes are on the crystal's structure and ground state.", "The crystal's relaxation began in space group P1 with 4 atoms in the primitive cell, and ended within 0.03 Å of the higher symmetry of space group R-3m."]}, "run_times": {"this_property": ["r²SCAN single point with electric field gradients, 2 runs (4 atoms): 54 s (4,608 k-points) and 1.9 min (12,342 k-points) on 16 vCPUs (Intel Xeon).", "r²SCAN single point (4 atoms, 2,800 k-points): 25 s on 16 vCPUs (Intel Xeon).", "Together these used 51 vCPU-minutes."]}}